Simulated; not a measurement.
{"formula": "Ba2WMoO8", "space_group": "I-4", "property": "relaxed structure and formation energy", "method": {"name": "r²SCAN", "program": "dft", "known_error": "On oxides and halides in our tests, it missed measured formation enthalpies by 0.07 eV per atom and volumes by 1% on average. Its competing phases and elements may have used one too. Put on one zero, their energies agreed within 0.13 meV per atom in nine of ten, but about one magnetic run in fifty ended in another state."}, "notes": ["A learned potential took the relaxation's first steps, and DFT finished it. No distortion of lower symmetry was looked for, except any that an order of spins or orbitals brings, so the crystal may be unstable against one.", "The values with spin–orbit coupling rest on a further run, with no atom moved. All the others leave it out.", "The hull is built from a list of measured and predicted phases of these elements, in the same method. Most of those were relaxed by a learned potential and then loosely by DFT, which in a few left the potential's cell as it was.", "In our tests the cohesive energies of 22 transition metals missed by 0.4 eV per atom on average, and a compound carries its elements' errors in proportion.", "A label such as Ba1 counts that element's sites, in the structure's order.", "The formation energy is relative to bcc Ba, bcc W, bcc Mo and O₂ molecules.", "Our list of phases has no other structure of this formula, so none was compared.", "In a wide-gap oxide of Ti, V, Nb, Ta, Mo or W, the gap in r²SCAN is typically 0 to 15% below the measured edge of absorption, by our tests."], "structure": {"cell": {"a": 5.63, "c": 12.722}, "sites": [["Ba", "2a", 0, 0, 0], ["Ba", "2c", 0, 0.5, 0.25], ["W", "2b", 0, 0, 0.5], ["Mo", "2d", 0, 0.5, 0.75], ["O", "8g", 0.1229, 0.2697, 0.8279], ["O", "8g", 0.1229, 0.7676, 0.4218]], "relaxed_in": "r²SCAN", "before_relaxation": {"source": "a guess, made by putting other elements into another crystal's structure, and relaxing or resizing it with learned potentials", "space_group": "I-4", "cell": {"a": 5.625, "c": 12.736}, "sites": [["Ba", "2a", 0, 0, 0], ["Ba", "2c", 0, 0.5, 0.25], ["W", "2b", 0, 0, 0.5], ["Mo", "2d", 0, 0.5, 0.75], ["O", "8g", 0.1214, 0.268, 0.8275], ["O", "8g", 0.1226, 0.7667, 0.4222]]}}, "values": {"formation_energy_eV_per_atom": -2.818, "energy_above_hull_meV_per_atom": 0, "cohesive_energy_eV_per_atom": 6.18, "band_gap_eV": 4.62, "gap_is_direct": false, "least_direct_gap_eV": 4.66, "density_g_per_cm3": 5.62, "volume_Å3_per_atom": 16.8, "magnetic_order": "none", "formation_energy_with_spin_orbit_eV_per_atom": -2.814, "band_gap_with_spin_orbit_eV": 4.6, "least_direct_gap_with_spin_orbit_eV": 4.64, "dimensions_of_bonding": 3, "is_polar": false, "nearest_neighbours_Å": {"Mo–O": 1.77, "W–O": 1.78, "Ba–O": 2.74}, "neighbours": {"Ba1": "8 O (4 at 2.75 and 4 at 2.79 Å) [BaO₈ triangular dodecahedron]", "Ba2": "8 O (4 at 2.74 and 4 at 2.79 Å) [BaO₈ triangular dodecahedron]", "W": "4 O at 1.78 Å [WO₄ tetrahedron]", "Mo": "4 O at 1.77 Å [MoO₄ tetrahedron]", "O1": "1 Mo at 1.77 Å and 2 Ba at 2.75 and 2.79 Å", "O2": "1 W at 1.78 Å and 2 Ba at 2.74 and 2.79 Å"}, "shortest_distances_of_other_pairs_Å": {"Ba–W": 3.98, "Ba–Mo": 3.98}, "lowest_mixture_of_other_formulas": [{"formula": "BaMoO4", "space_group": "I4_1/a", "share_of_atoms": 0.5, "formation_energy_eV_per_atom": -2.761, "structure_is_from": "the Materials Project"}, {"formula": "BaWO4", "space_group": "I4_1/a", "share_of_atoms": 0.5, "formation_energy_eV_per_atom": -2.875, "structure_is_from": "the Materials Project"}], "energy_above_that_mixture_meV_per_atom": 0}, "notes_on_the_results": {"notes": ["Through its 8 O, each Ba shares edges with 4 Ba, and corners with 4 W and 4 Mo. Through its 4 O, W shares corners with 8 Ba. Through its 4 O, Mo shares corners with 8 Ba.", "The relaxed crystal is itself among the listed phases, one built by analogy with a form of Cd₂WMoO₈.", "No moments survive from a start with parallel spins.", "The band gap is indirect, from Γ to the zone-boundary point k = (0, 0, 1). The least direct gap lies at Γ. Here k is in the reciprocal axes of the conventional cell."]}, "run_times": {"relaxation_and_ground_state": ["The learned potential PET-MAD, first guess at the structure, which DFT may not use (12 atoms): 10 s on 4 vCPUs (Intel Xeon).", "r²SCAN single point, 3 runs (12 atoms): from 5 s (32 k-points) to 12 s (4×4×4 k-mesh, spin-polarised) on 4 vCPUs (AMD EPYC), summing to 27 s.", "r²SCAN relaxation (12 atoms, 4×4×4 k-mesh, 5 steps): 11 s on 4 vCPUs (AMD EPYC).", "r²SCAN single point with band energies, 2 runs (12 atoms, 4×4×4 k-mesh): 8 s (bands at 6 k-points) and 14 s (bands at 44 k-points) on 4 vCPUs (AMD EPYC).", "r²SCAN+SOC single point with band energies (12 atoms, 32 k-points, bands at 7 k-points): 17 s on 4 vCPUs (AMD EPYC).", "Together these used 5.8 vCPU-minutes."]}}